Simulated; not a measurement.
{"formula": "BaSrMg2", "space_group": "P4/mmm", "property": "orbital make-up of the electronic states", "method": {"name": "r²SCAN, with Löwdin's projections of the states", "program": "our DFT code", "known_error": "In our tests on 61 crystals, our DFT code and VASP agreed within 0.05 eV on a centre and 1 point on a share nine times in ten, but another choice of orbitals often changes a share by 10 to 60% of itself, and typically moves a centre by 0.1 eV, or by 0.3 for an early metal's d and 0.7 for a metal's p."}, "notes": ["Our DFT code projects the states on free atoms' orbitals, made orthogonal by Löwdin's method, and our own script averages over energy, so counts and shares are approximate.", "A shell's centre is the mean energy of the middle 80% of its filled states, over all its element's atoms, and its marks are the means around their 10% and 90% points. Its count includes its share of the bonds, so a formally empty shell has one too.", "Energies are from the Fermi level, and states are counted down to −17 eV. A shell may have gaps between its marks, so its centre is a mean and needn't be a level. Weight in a distant band can pull a mark far out, and the centre too.", "Densities of states are of both spins, and are converged to about 5%, except beside narrow peaks and in dips. Those at the Fermi level are averaged over about 0.1 eV, so beside a steep edge they take in its tail.", "The rest of the states lies in shells that aren't named, such as most elements' outer s, or in no orbital, as between the atoms. Most metals' empty p shells aren't projected on, so their neighbours' counts and shares take in part of that weight.", "The empty d shells of Ba and Sr are projected on for the shares, and not for the counts.", "The d shells of Ba and Sr are wide enough to take in part of the neighbours' states, so their weight at the Fermi level can be too high.", "These states are calculated without spin–orbit coupling, which would split Ba 5p."], "values": {"filled_shells": {"Ba 5p": {"electrons_per_atom": 6.0, "centre_eV": -14.22, "lower_mark_eV": -14.4, "upper_mark_eV": -14.1}}, "states_at_the_fermi_level_per_eV_per_atom": 0.79, "mean_states_per_eV_per_atom_in_ranges_from_the_fermi_level": {"−1.5 to 0 eV": 0.65, "−0.3 to 0 eV": 0.84, "0 to 0.3 eV": 0.89, "0 to 1.5 eV": 0.72}, "shares_at_the_fermi_level_percent": {"Sr 4d": 33, "Ba 5d": 32, "the rest": 35}, "states_at_the_fermi_level_per_eV_per_atom_of_its_element": {"Ba 5d": 1.0, "Sr 4d": 1.05}}, "structure": {"cell": {"a": 4.292, "c": 8.548}, "sites": [["Ba", "1a", 0, 0, 0], ["Sr", "1b", 0, 0, 0.5], ["Mg", "2h", 0.5, 0.5, 0.268]], "relaxed_in": "r²SCAN", "starting_structure": "a calculated one from the Alexandria database"}, "ground_state": {"method": "r²SCAN", "program": "our DFT code", "energy_above_hull_meV_per_atom": 39, "magnetic_order": "none"}, "notes_on_the_results": {"notes": ["Within 1.5 eV of the Fermi level the density of states, per eV and atom and averaged over about 0.1 eV, is highest (1.21) at −0.40 eV. It stays above half of that from −0.78 to +0.97 eV. Within 1.5 eV of the Fermi level it is lowest (0.27) at the lower end of that range."]}, "run_times": {"this_property": ["Our DFT code, r²SCAN single point with density of states, 2 runs (4 atoms, 256 k-points, 1,800-point k-mesh for the density of states): 32 to 42 s each on 4 vCPUs (Intel Xeon).", "Of these, the runs added for the analysis of the shells (methods run: r²SCAN) used 2.1 vCPU-minutes.", "Of these, the runs added for the analysis of the Fermi level (methods run: r²SCAN) used 2.8 vCPU-minutes.", "A calculation may also rest on runs that weren't added for it."]}}